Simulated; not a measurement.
{"formula": "InTiVF6", "space_group": "C2/c", "property": "band gap", "method": {"name": "HSE06, without phonons or spin–orbit coupling", "program": "dft", "known_error": "In our tests on 44 magnetic insulators of 3d metals, HSE06 missed the measured gap, mostly an edge of absorption, by 0.7 eV on average, and was usually too wide."}, "notes": ["Whether the gap is direct is judged in the zone of the magnetic cell, which is twice as large as the crystal's primitive cell and folds its bands.", "Excitations within a partly filled d shell can absorb light far below this gap.", "HSE06 with spin–orbit coupling isn't set up here for magnets.", "Spin–orbit coupling, which is left out, may change this gap.", "The remaining notes are on the crystal's structure and ground state.", "The crystal's structure is within 0.1 Å of space group P-31c.", "r²SCAN+U can choose the wrong magnetic order, or give one to a crystal that really has none.", "With a U, an order of the d orbitals can distort a crystal far more than it really does."], "structure": {"cell": {"a": 5.479, "b": 9.568, "c": 11.656, "beta": 90.37}, "sites": [["In", "4a", 0, 0, 0], ["Ti", "4e", 0, 0.3359, 0.25], ["V", "4e", 0, 0.6692, 0.25], ["F", "8f", 0.1275, 0.4949, 0.1596], ["F", "8f", 0.1704, 0.191, 0.1597], ["F", "8f", 0.1913, 0.1818, 0.6567]], "relaxed_in": "r²SCAN+U (U = 1.4 eV on Ti and 1 eV on V)", "starting_structure": "a calculated one from the Alexandria database"}, "values": {"band_gap_eV": 2.79, "gap_type": "direct", "least_direct_gap_eV": 2.79, "band_gap_with_spin_orbit_eV": null, "sizes_of_the_largest_moments_within_atomic_spheres_μB": {"V": 2.28, "Ti": 0.73}}, "ground_state": {"method": "r²SCAN+U", "program": "dft", "energy_above_hull_meV_per_atom": 75, "band_gap_eV": 1.55, "magnetic_order": "antiferromagnetic"}, "notes_on_the_results": {"notes": ["The remaining notes are on the crystal's structure and ground state.", "The crystal's relaxation began in space group P-31c with 18 atoms in the primitive cell, and didn't keep that symmetry."]}, "run_times": {"this_property": ["HSE06 single point with band energies (36 atoms, 18 k-points, bands at 6 k-points, spin-polarised): 65 s on 32 vCPUs (AMD EPYC)."]}}